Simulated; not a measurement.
{"formula": "NaCu2NbS4", "space_group": "Ama2", "property": "Raman spectrum", "method": {"name": "harmonic modes at Γ, from force constants, Born charges and Raman tensors by perturbation theory in r²SCAN, with Placzek's formula for a powder's areas at 532 nm and 300 K, off resonance", "program": "The DFT code, with our own scripts for the modes, their symmetries and their areas", "known_error": "In our tests on 40 insulators, half of 110 measured Raman lines were met within 1.4%, and nine in ten within 7%; the line of largest area was the one that is measured strongest in 8 of 10 crystals (whose spectra we took from memory), and no efficiency was set against a measured one."}, "notes": ["Strongest means of largest area. Widths aren't calculated, and a narrow line may stand taller.", "Only a few kinds of bond are examined in naming a mode's motion, so it may also stretch others.", "Copper's filled 3d levels lie too high in r²SCAN, which often makes the gap far too narrow, so the electrons' response may be several times too large.", "Stability away from Γ wasn't calculated.", "The remaining notes are on the crystal's structure and ground state.", "r²SCAN puts Cu's and Ag's filled d levels too high, so such a compound's gap is typically 0.6 to 1.1 eV too narrow, and can close."], "caution": "Some of these results are doubtful; see the notes after them.", "structure": {"cell": {"a": 7.526, "b": 18.361, "c": 5.542}, "sites": [["Na", "4b", 0.25, 0.171, 0], ["Cu", "4a", 0, 0, 0.0813], ["Cu", "4b", 0.25, 0.3971, 0.0673], ["Nb", "4b", 0.25, 0.3896, 0.5653], ["S", "4b", 0.25, 0.2936, 0.3066], ["S", "4b", 0.25, 0.4958, 0.3324], ["S", "8c", 0.0045, 0.3962, 0.8142]], "relaxed_in": "r²SCAN", "starting_structure": "a calculated one from the Materials Project"}, "values": {"lines_allowed_by_symmetry": 45, "strongest_line_cm-1": 401, "strongest_line_percent_of_area": 17, "strongest_line_efficiency_1e-9_per_cm_per_sr": 540, "total_efficiency_1e-9_per_cm_per_sr": 3100, "lines": [{"frequency_cm-1": 7, "symmetry": "B1", "area_percent_of_strongest": null, "kinetic_energy_and_motion": "S 59%, Na 20%, Cu 19%"}, {"frequency_cm-1": 46, "symmetry": "A2", "area_percent_of_strongest": null, "kinetic_energy_and_motion": "S 70%, Na 23%"}, {"frequency_cm-1": 51, "symmetry": "B2", "area_percent_of_strongest": 18, "kinetic_energy_and_motion": "S 36%, Nb 28%, Cu 24%"}, {"frequency_cm-1": 66, "symmetry": "A2", "area_percent_of_strongest": 4, "kinetic_energy_and_motion": "Cu 40%, Na 29%, S 21%"}, {"frequency_cm-1": 77, "symmetry": "B1", "area_percent_of_strongest": 11, "kinetic_energy_and_motion": "Cu 52%, Na 31%, S 16%"}, {"frequency_cm-1": 77, "symmetry": "A1", "area_percent_of_strongest": 44, "kinetic_energy_and_motion": "Cu 55%, S 23%"}, {"frequency_cm-1": 88, "symmetry": "B2", "area_percent_of_strongest": "<1", "kinetic_energy_and_motion": "Cu 55%, Na 29%"}, {"frequency_cm-1": 91, "symmetry": "A2", "area_percent_of_strongest": 4, "kinetic_energy_and_motion": "Cu 74%, S 19%"}, {"frequency_cm-1": 91, "symmetry": "A1", "area_percent_of_strongest": 19, "kinetic_energy_and_motion": "Na 43%, Cu 41%"}, {"frequency_cm-1": 101, "symmetry": "B2", "area_percent_of_strongest": "<1", "kinetic_energy_and_motion": "Na 65%, Cu 27%"}, {"frequency_cm-1": 104, "symmetry": "A1", "area_percent_of_strongest": 7, "kinetic_energy_and_motion": "Na 90%"}, {"frequency_cm-1": 111, "symmetry": "B1", "area_percent_of_strongest": 9, "kinetic_energy_and_motion": "Cu 56%, Na 23%"}, {"frequency_cm-1": 116, "symmetry": "A2", "area_percent_of_strongest": "<1", "kinetic_energy_and_motion": "Cu 43%, Na 40%"}, {"frequency_cm-1": 117, "symmetry": "B2", "area_percent_of_strongest": 4, "kinetic_energy_and_motion": "Na 80%"}, {"frequency_cm-1": 122, "symmetry": "A1", "area_percent_of_strongest": 15, "kinetic_energy_and_motion": "Cu 42%, Na 37%"}, {"frequency_cm-1": 124, "symmetry": "B1", "area_percent_of_strongest": 7, "kinetic_energy_and_motion": "S 60%, Cu 18%, Na 15%"}, {"frequency_cm-1": 132, "symmetry": "B2", "area_percent_of_strongest": 9, "kinetic_energy_and_motion": "Cu 72%, Nb 20%"}, {"frequency_cm-1": 148, "symmetry": "A2", "area_percent_of_strongest": 10, "kinetic_energy_and_motion": "S 45%, Nb 42%"}, {"frequency_cm-1": 149, "symmetry": "A1", "area_percent_of_strongest": 11, "kinetic_energy_and_motion": "Nb 53%, Cu 23%, S 19%"}, {"frequency_cm-1": 176, "symmetry": "B1", "area_percent_of_strongest": 10, "kinetic_energy_and_motion": "Cu 52%, S 24%, Nb 23%"}, {"frequency_cm-1": 187, "symmetry": "B2", "area_percent_of_strongest": 6, "kinetic_energy_and_motion": "Cu 57%, S 22%, Nb 20%"}, {"frequency_cm-1": 193, "symmetry": "B2", "area_percent_of_strongest": "<1", "kinetic_energy_and_motion": "Cu 68%, S 21%"}, {"frequency_cm-1": 194, "symmetry": "A1", "area_percent_of_strongest": 8, "kinetic_energy_and_motion": "Cu 65%, S 20%"}, {"frequency_cm-1": 206, "symmetry": "B1", "area_percent_of_strongest": 4, "kinetic_energy_and_motion": "S 67%, Cu 31%; stretches Cu–S"}, {"frequency_cm-1": 210, "symmetry": "A2", "area_percent_of_strongest": 28, "kinetic_energy_and_motion": "S 84%; stretches Cu–S"}, {"frequency_cm-1": 222, "symmetry": "B2", "area_percent_of_strongest": 1, "kinetic_energy_and_motion": "S 79%, Cu 19%; stretches Cu–S"}, {"frequency_cm-1": 222, "symmetry": "A1", "area_percent_of_strongest": 17, "kinetic_energy_and_motion": "S 76%, Cu 16%; stretches Cu–S"}, {"frequency_cm-1": 229, "symmetry": "B2", "area_percent_of_strongest": 4, "kinetic_energy_and_motion": "S 69%, Cu 16%; stretches Cu–S"}, {"frequency_cm-1": 230, "symmetry": "A1", "area_percent_of_strongest": 43, "kinetic_energy_and_motion": "S 87%"}, {"frequency_cm-1": 242, "symmetry": "B1", "area_percent_of_strongest": "<1", "kinetic_energy_and_motion": "S 83%, Cu 16%; stretches Cu–S"}, {"frequency_cm-1": 253, "symmetry": "A2", "area_percent_of_strongest": "<1", "kinetic_energy_and_motion": "S 83%, Cu 16%; stretches Cu–S"}, {"frequency_cm-1": 261, "symmetry": "B1", "area_percent_of_strongest": "<1", "kinetic_energy_and_motion": "S 79%, Cu 19%; stretches Cu–S"}, {"frequency_cm-1": 262, "symmetry": "A1", "area_percent_of_strongest": 3, "kinetic_energy_and_motion": "S 82%; stretches Cu–S"}, {"frequency_cm-1": 266, "symmetry": "B2", "area_percent_of_strongest": 2, "kinetic_energy_and_motion": "S 89%; stretches Cu–S"}, {"frequency_cm-1": 280, "symmetry": "B2", "area_percent_of_strongest": "<1", "kinetic_energy_and_motion": "S 89%; stretches Cu–S"}, {"frequency_cm-1": 282, "symmetry": "A2", "area_percent_of_strongest": 24, "kinetic_energy_and_motion": "S 97%; stretches Cu–S"}, {"frequency_cm-1": 289, "symmetry": "A1", "area_percent_of_strongest": 56, "kinetic_energy_and_motion": "S 98%; stretches Cu–S"}, {"frequency_cm-1": 401, "symmetry": "A1", "area_percent_of_strongest": 100, "kinetic_energy_and_motion": "S 82%, Nb 17%; stretches Nb–S"}, {"frequency_cm-1": 403, "symmetry": "B2", "area_percent_of_strongest": 6, "kinetic_energy_and_motion": "S 82%, Nb 15%; stretches Nb–S"}, {"frequency_cm-1": 419, "symmetry": "A1", "area_percent_of_strongest": 52, "kinetic_energy_and_motion": "S 80%, Nb 19%; stretches Nb–S"}, {"frequency_cm-1": 421, "symmetry": "B2", "area_percent_of_strongest": 11, "kinetic_energy_and_motion": "S 81%, Nb 17%; stretches Nb–S"}, {"frequency_cm-1": 424, "symmetry": "B1", "area_percent_of_strongest": 14, "kinetic_energy_and_motion": "S 67%, Nb 31%; stretches Nb–S"}, {"frequency_cm-1": 425, "symmetry": "A2", "area_percent_of_strongest": "<1", "kinetic_energy_and_motion": "S 67%, Nb 32%; stretches Nb–S"}, {"frequency_cm-1": 455, "symmetry": "B2", "area_percent_of_strongest": 5, "kinetic_energy_and_motion": "S 67%, Nb 32%; stretches Nb–S"}, {"frequency_cm-1": 457, "symmetry": "A1", "area_percent_of_strongest": 14, "kinetic_energy_and_motion": "S 69%, Nb 30%; stretches Nb–S"}], "optical_modes_by_where_symmetry_allows_them": {"Raman": "9A2", "Raman and infrared": "13A1 + 9B1 + 14B2"}, "mean_electronic_permittivity": 4.8}, "ground_state": {"method": "r²SCAN", "program": "dft", "energy_above_hull_meV_per_atom": 24, "magnetic_order": "none"}, "notes_on_the_results": {"notes": ["Its lines under 50 cm⁻¹ aren't counted among the strongest, in the shares or in the efficiencies. They lie close to the laser's own line, and their areas go nearly as the inverse square of an unsure frequency. As calculated, and in percent of the strongest line above 50 cm⁻¹, those areas are 12 at 7 and 86 at 46 cm⁻¹.", "In the vibration at 401 cm⁻¹, with the largest move of an atom taken as 0.1 Å, the first-order changes of length include +0.01 to +0.13 Å for Nb–S (2.27 to 2.34 Å long, and changing most at 2.34), 0.00 to +0.03 Å for Cu–S (2.30 to 2.33 Å long, and changing most at 2.33) and −0.06 to −0.01 Å for Na–S (2.82 to 3.35 Å long, and changing most at 3.35).", "For the three strongest lines above 50 cm⁻¹, the sites with at least 15% of the kinetic energy are: S2 (74%) and Nb (17%) in the A1 line at 401 cm⁻¹; S3 (67%) and S2 (28%) in the A1 line at 289 cm⁻¹; S3 (76%) and Nb (19%) in the A1 line at 419 cm⁻¹. An element's sites are numbered in the structure's order.", "With a least direct gap of only 1.94 eV in r²SCAN, the Raman strengths are rough, and in our test a gap of 1.2 eV gave ZnO the wrong strongest line. They grow fast as a gap narrows, so any error in the gap shows in them, and a laser of 2.33 eV that is near the real gap, or above it, gives other strengths, by resonance.", "The lowest frequency is too near zero to tell whether the crystal would distort, since for such a vibration a real one under 20 cm⁻¹ can't be told from an imaginary one.", "The polar mode at 7 cm⁻¹ is so soft that a small error in the forces would move it far.", "Polar modes are given at their transverse frequencies, with only the Raman area that is scattered within about 15 cm⁻¹ of those. Their longitudinal and oblique waves scatter at other frequencies, up to 471 cm⁻¹, and are left out of the lines, the total and the shares.", "The remaining notes are on the crystal's structure and ground state.", "In a separate calculation of its elastic constants at 0 K, a strain lowered the structure's energy, so it came out mechanically unstable. These values are for it undistorted."]}, "run_times": {"this_property": ["r²SCAN DFPT Γ-point phonons, permittivity and Born charges with their ground state (16 atoms, 48 k-points, further k-points of its own for the field's response): 2.0 min on 16 vCPUs (Intel Xeon).", "r²SCAN DFPT Γ-point phonons with their ground state (16 atoms, 162 k-points): 4.1 min on 16 vCPUs (Intel Xeon).", "r²SCAN DFPT Raman tensors and χ⁽²⁾ with their ground state (16 atoms, 48 k-points, 180-point k-mesh for the density and further k-points of its own for the field's response): 2.8 min on 16 vCPUs (Intel Xeon).", "Together these used 2.4 vCPU-hours."]}}